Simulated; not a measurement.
{"formula": "Lu3Ga5O12", "space_group": "Ia-3d", "property": "elastic stiffness", "method": {"name": "r²SCAN, from the stresses under strains of about 1% with the atoms relaxed, at 0 K", "program": "dft", "known_error": "In our tests of r²SCAN on semiconductors and insulators without moments, the bulk modulus was typically 6% from the measured one (167 crystals), and the shear modulus 4%, mostly too high (57)."}, "notes": ["The constants are the independent ones, in Voigt's notation.", "The first three moduli are a polycrystal's, as Hill's means of Reuss's and Voigt's bounds, and they give the sound speeds and the Debye temperature. The hydrostatic bulk modulus is a single crystal's, in the limit of zero pressure. The minimum conductivity is Cahill's estimate of what vibrations alone would carry in the same solid fully disordered, at high temperature, and isn't the crystal's.", "An elastically stable crystal can still have unstable vibrations.", "The remaining notes are on the crystal's structure and ground state.", "The gap in r²SCAN is typically 20 to 30% too narrow, by our tests."], "structure": {"cell": {"a": 12.172}, "sites": [["Lu", "24c", 0.125, 0, 0.25], ["Ga", "16a", 0, 0, 0], ["Ga", "24d", 0.375, 0, 0.25], ["O", "96h", 0.0266, 0.0569, 0.6505]], "relaxed_in": "r²SCAN", "starting_structure": "a calculated one from the Materials Project"}, "values": {"bulk_modulus_GPa": 182, "shear_modulus_GPa": 92.2, "young_modulus_GPa": 237, "poisson_ratio": 0.28, "elastically_stable": true, "elastic_constants_GPa": {"C11": 295, "C12": 126, "C44": 97.7}, "density_g_per_cm3": 7.85, "hydrostatic_bulk_modulus_GPa": 182, "bulk_modulus_bounds_GPa": [182, 182], "shear_modulus_bounds_GPa": [92.0, 92.5], "universal_anisotropy_index": 0.03, "bulk_over_shear_modulus": 1.98, "young_moduli_along_x_y_z_GPa": [220, 220, 220], "linear_compressibilities_along_x_y_z_per_TPa": [1.83, 1.83, 1.83], "longitudinal_sound_speed_km_per_s": 6.24, "transverse_sound_speed_km_per_s": 3.43, "mean_sound_speed_km_per_s": 3.82, "debye_temperature_K": 507, "minimum_lattice_thermal_conductivity_W_per_m_K": 1.4}, "ground_state": {"method": "r²SCAN", "program": "dft", "energy_above_hull_meV_per_atom": 0, "magnetic_order": "none"}, "run_times": {"this_property": ["r²SCAN relaxation in a fixed cell for the elastic constants, 2 runs (80 atoms, 3×3×3 k-mesh, 5 steps): 5 s each on one H100 GPU."]}}